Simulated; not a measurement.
{"formula": "NaCuH3", "space_group": "P-1", "property": "electric field gradients and quadrupole couplings", "method": {"name": "r²SCAN", "program": "dft", "known_error": "In our tests on 74 crystals, 83 quadrupole couplings of various elements lay typically 10% from the measured ones, and within 25% four times in five, though small ones can be far off."}, "notes": ["The gradients are for atoms at rest. Vzz is the tensor's principal value of largest size. A coupling is the size of eQVzz/h, for the isotope's tabulated quadrupole moment Q (Stone, IAEA, INDC(NDS)-0833, 2021). A site's number counts its element's sites in the structure's order.", "Our tests had no ²H.", "The remaining notes are on the crystal's structure and ground state.", "The gap in r²SCAN is typically 20 to 30% too narrow, by our tests."], "caution": "Some of these results are doubtful; see the notes after them.", "structure": {"cell": {"a": 4.574, "b": 5.525, "c": 5.565, "alpha": 81.69, "beta": 76.91, "gamma": 77.38}, "sites": [["Na", "1a", 0, 0, 0], ["Na", "1h", 0.5, 0.5, 0.5], ["Cu", "2i", 0.2511, 0.0196, 0.4762], ["H", "2i", 0.0416, 0.4794, 0.0527], ["H", "2i", 0.0834, 0.8102, 0.3886], ["H", "2i", 0.4638, 0.8634, 0.7]], "relaxed_in": "r²SCAN", "starting_structure": "a calculated one from the Alexandria database"}, "values": {"sites": {"Na1": {"Vzz_1e21_V_per_m2": -1.84, "asymmetry": 0.73, "isotope": "23Na", "quadrupole_coupling_size_MHz": 4.63, "highest_NQR_line_MHz": 2.51}, "Na2": {"Vzz_1e21_V_per_m2": -1.8, "asymmetry": 0.88, "isotope": "23Na", "quadrupole_coupling_size_MHz": 4.52, "highest_NQR_line_MHz": 2.53}, "Cu": {"Vzz_1e21_V_per_m2": -6.44, "asymmetry": 0.03, "Vzz_axis": "at 34° to the line to its nearest atom, an H", "isotope": "63Cu", "quadrupole_coupling_size_MHz": 34.2, "highest_NQR_line_MHz": 17.1}, "H1": {"Vzz_1e21_V_per_m2": 3.01, "asymmetry": 0.02, "isotope": "2H", "quadrupole_coupling_size_MHz": 0.208, "highest_NQR_line_MHz": 0.157}, "H2": {"Vzz_1e21_V_per_m2": -0.43, "asymmetry": 0.32, "isotope": "2H", "quadrupole_coupling_size_MHz": 0.029, "highest_NQR_line_MHz": 0.024}, "H3": {"Vzz_1e21_V_per_m2": 0.48, "asymmetry": 0.81, "isotope": "2H", "quadrupole_coupling_size_MHz": 0.033, "highest_NQR_line_MHz": 0.031}}}, "ground_state": {"method": "r²SCAN", "program": "dft", "energy_above_hull_meV_per_atom": 49, "magnetic_order": "none"}, "notes_on_the_results": {"notes": ["By Löwdin's projections, Cu's d orbitals hold 9.82 electrons, and dxy + dx²−y² − (dxz + dyz)/2 − dz² is +0.05, with z along the axis of Vzz. These counts move charge from anions to cations, so they compare only between sites with like neighbours, and to about 0.03 electron. A positive imbalance makes Vzz more positive, but uneven p orbitals, which aren't counted, often outweigh it.", "Where the asymmetry is near 1, Vzz's sign and axis say little."]}, "run_times": {"this_property": ["r²SCAN single point with electric field gradients (10 atoms, 288 k-points): 7 s on 16 vCPUs (Intel Xeon).", "r²SCAN single point (10 atoms, 288 k-points): 11 s on 16 vCPUs (Intel Xeon).", "Together these used 4.8 vCPU-minutes."]}}